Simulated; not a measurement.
{"property": "hyperfine couplings of a paramagnetic defect, as ESR and ENDOR would see them", "host": "wurtzite GaN", "formula": "GaN", "defect": "B on a site of Ga next to Ca on a site of Ga", "symbol": "B_Ga–Ca_Ga", "charge": 0, "spin_S": "1/2", "method": "Every coupling is calculated by DFT, and not measured, in the plane-wave PAW program VASP 6.6.1 (a patched build), with the tensors as in Szász, Hornos, Marsman and Gali (Phys. Rev. B 88, 075202). Each is under its method's name: the screened hybrid HSE06; DD-PBE0, an unscreened hybrid with a share of 1/ε∞ = 0.184 of exact exchange (with ε∞ from r²SCAN in our DFT code); the meta-GGA r²SCAN; or the GGA PBEsol. With less exact exchange a trapped carrier tends to spread further. The cell has 156 sites, on r²SCAN's lattice from our DFT code, with the Γ point alone, a cutoff of 405 eV and the PAW files B, Ca_sv_GW, Ga_d_GW and N. The starting structure and the spin came from an earlier search over sites, shapes and spins, in r²SCAN and HSE06 in our DFT code. HSE06 relaxed it at that spin, aiming at forces under 0.05 eV/Å. Each method was then made self-consistent at that one structure and spin, from HSE06's orbitals. To show the one k-point's error, which is probably smaller in the hybrids, PBEsol was also run on a 2×2×2 Monkhorst–Pack mesh. The contact term includes VASP's perturbative term for the core's polarisation at B and N, which VASP finds with a GGA's potential in every method. It leaves out the frozen core's polarisation at Ca and Ga. The calculation is scalar-relativistic, with no spin–orbit coupling, and so has no g shift and no orbital term. It has no vibrations either. Nuclear spins, moments and abundances are from EasySpin's table, after Stone (IAEA INDC(NDS)-0658 and 0650).", "lab_check": "For nuclei other than transition-metal guests' own, the method passed its check against 73 measured couplings of 45 centres: HSE06's median error in a coupling's size was 7%, with 65 within 30%. DD-PBE0's was 7%, r²SCAN's 10% and PBEsol's 19%. HSE06's median error in 16 measured quadrupole couplings' sizes was 8%, and 58 of 71 centres had the point group of their source's model. Signs weren't checked, and many of the measured values were read from abstracts or from others' tables. Another 8 measured centres have no finished calculation.", "known_error": "In tests in HSE06 on a few centres, the largest coupling of the atom with the most spin changed by up to 7% in a cell twice as large (5 centres, in SiC, AlN, Si₃N₄ and HfO₂), by up to 3% with a higher cutoff and finer grids (9 centres), and by under 1% when relaxed further (10). In the first two of those tests, weaker couplings changed by up to 11% and 6%. All of those were at the Γ point. For five more centres in smaller cells of InGaZnO₄, In₂O₃ and ZnO, three of them at a mean-value point, the higher cutoff and finer grids changed none by over 4%. In narrower gaps the spin reaches further, and the errors are larger: for Se⁺ in Si, in PBEsol, 512 sites on a mesh changed the nearest Si's coupling by about 20%, and a weaker one by over a factor of two. Each PAW file was tested on a few small radicals or free ions, against all-electron X2C in PySCF in the same functional, with the coupling's operator by our own code. Each isotope below has VASP's error in a for the worst test with s-like spin, and for the worst with pure p or d spin, whose a comes from polarisation alone, where there was such a test. Those errors are percentages of the all-electron HSE06 value, and a positive one lies on the side away from zero. With p or d spin, much of r²SCAN's and PBEsol's difference from HSE06 in a is this error in the core's treatment, so b and the atoms' spins compare the functionals more fairly. The field gradients weren't tested in that way. Quadrupole couplings of B, Zn, Ga, Ge and In may be somewhat off. Searching 61 defects again, with three times the random moves, found a lower state at 7 of their 183 stable charges (4%).", "definitions": "Couplings are for H = S·A·I, with the state's whole spin S, and include the sign of the isotope's magnetic moment. The isotropic part a is the contact term. The axial part b is half of the dipolar principal value of largest size, so an axial tensor has a + 2b along its axis and a − b across it. At g = 2, 28.0 MHz splits a line by 1 mT. Vzz is the electric field gradient's principal value of largest size, and η is |Vxx − Vyy|/|Vzz|. In the methods other than HSE06, b and Vzz are from the principal values whose axes lie nearest to HSE06's. An atom's spin is the net spin, in electrons, of all the space that is nearer to it than to any other atom, so a vacancy's is shared among its neighbours. The parts by angular momentum are those within its PAW sphere, which misses much of a diffuse orbital and can take in some of a neighbour's. Places are in Å from the defect's middle. They and the axes are in the Cartesian frame of the primitive cell below. A small v is a vacancy.", "structure_in_HSE06": {"in_words": "One B lies 0.66 Å from a 4-fold site of Ga, with 3 N at 1.45 to 1.54 Å. One Ca lies on a 4-fold site of Ga, with 4 N at 2.22 to 2.29 Å. Those two atoms are 3.27 Å apart.", "atoms_as_element_x_y_z_spin": ["B 0.00 -1.17 -1.15 0.00", "Ca 0.00 1.17 1.15 0.00", "N 0.00 -0.96 0.29 0.02", "N -1.35 -1.42 -1.84 0.01", "N 1.34 -1.43 -1.84 0.01", "N -1.80 2.35 0.61 0.00", "N 1.80 2.35 0.60 0.00", "N -0.01 1.31 3.41 0.00", "Ga -1.58 -3.34 -1.26 0.00", "Ga 1.58 -3.34 -1.26 0.00", "N 0.00 1.61 -1.96 0.84"]}, "spin_on_all_atoms_by_element": {"HSE06": {"B": 0.0, "Ca": 0.0, "Ga": -0.01, "N": 1.02}, "DD-PBE0": {"B": 0.0, "Ca": 0.0, "Ga": -0.01, "N": 1.01}, "r²SCAN": {"B": 0.0, "Ca": 0.0, "Ga": -0.02, "N": 1.02}, "PBEsol": {"B": 0.0, "Ca": 0.0, "Ga": 0.0, "N": 1.0}, "PBEsol on the mesh": {"B": 0.0, "Ca": 0.0, "Ga": 0.01, "N": 0.99}}, "isotopes": {"¹¹B": {"I": "3/2", "γ/2π_MHz/T": 13.663, "Q_barn": 0.04059, "natural_abundance_percent": 80.1, "tests_on_radicals": {"with s-like spin": {"all_electron_a_in_HSE06_MHz": 375, "VASP's_error_percent": {"HSE06": 1, "r²SCAN": 2, "PBEsol": 4}}, "with pure p spin": {"all_electron_a_in_HSE06_MHz": -22.0, "VASP's_error_percent": {"HSE06": 99, "r²SCAN": -81, "PBEsol": 5}}, "VASP's_error_in_b_in_HSE06_percent": 2}}, "⁴³Ca": {"I": "7/2", "γ/2π_MHz/T": -2.869, "Q_barn": -0.0408, "natural_abundance_percent": 0.135, "tests_on_radicals": {"with s-like spin": {"all_electron_a_in_HSE06_MHz": -299, "VASP's_error_percent": {"HSE06": 2, "r²SCAN": 3, "PBEsol": 3}}, "VASP's_error_in_b_in_HSE06_percent": -3}}, "¹⁴N": {"I": "1", "γ/2π_MHz/T": 3.078, "Q_barn": 0.02044, "natural_abundance_percent": 99.632, "tests_on_radicals": {"with s-like spin": {"all_electron_a_in_HSE06_MHz": 127, "VASP's_error_percent": {"HSE06": 2, "r²SCAN": 13, "PBEsol": 5}}, "with pure p spin": {"all_electron_a_in_HSE06_MHz": 26.2, "VASP's_error_percent": {"HSE06": 6, "r²SCAN": 67, "PBEsol": 22}}, "VASP's_error_in_b_in_HSE06_percent": 3}}, "⁶⁹Ga": {"I": "3/2", "γ/2π_MHz/T": 10.248, "Q_barn": 0.171, "natural_abundance_percent": 60.108, "tests_on_radicals": {"with s-like spin": {"all_electron_a_in_HSE06_MHz": 1783, "VASP's_error_percent": {"HSE06": -1, "r²SCAN": -3, "PBEsol": 0}}, "with pure p spin": {"all_electron_a_in_HSE06_MHz": -310, "VASP's_error_percent": {"HSE06": 22, "r²SCAN": 31, "PBEsol": 5}}, "VASP's_error_in_b_in_HSE06_percent": -2}}}, "about_the_shells": "No symmetry was imposed on the runs. The approximate point group has those of the crystal's operations that keep the nearby atoms within 0.07 Å (0.2 Å in a flexible network, if its bonds match), and the main spins and their couplings within 15%, in HSE06 or on a mesh if one was run. Spins and tensors are averaged over it, since the supercell and its k-point often have less symmetry than the defect. Where they split like nuclei by more than that, the group found is too low. A shell is the nuclei of one element that lie about as far from the defect's middle and whose principal values match within about 5% of the largest, by symmetry or by chance. Its values are their mean, and its place, neighbours and axis are those of one of them. Only the defect's own atoms, those with the most spin and the most strongly coupled are given, and none that lies nearly as close to the defect's image in the next cell. The values are for one frozen structure, whose spin can be gathered on fewer atoms than ESR finds. A real centre that hops or tunnels between like distortions shows their average, and one on another of the host's sites may differ.", "approximate_point_group": "Cs", "shells": [{"nucleus": "¹¹B", "count": 1, "role": "the defect's own", "place_Å": "0.00 -1.17 -1.15", "from_the_nearest_atom_with_the_most_spin_Å": 2.9, "neighbours": "3 N at 1.45 to 1.54 Å", "spin_on_each_atom": {"HSE06": -0.001, "DD-PBE0": -0.001, "r²SCAN": -0.003, "PBEsol": 0.001, "PBEsol on the mesh": 0.002}, "spin_in_its_sphere_in_HSE06": {"p": -0.004}, "isotropic_a_MHz": {"HSE06": -0.1, "DD-PBE0": 0.05, "r²SCAN": -0.32, "PBEsol": 0.75, "PBEsol on the mesh": 0.53}, "core's_part_of_a_in_HSE06_MHz": 0.66, "axial_b_MHz": {"HSE06": 0.62, "DD-PBE0": 0.59, "r²SCAN": 0.48, "PBEsol": 0.56, "PBEsol on the mesh": 0.57}, "principal_values_in_HSE06_MHz": [1.15, -0.79, -0.66], "axis_of_b_in_HSE06": "0.00 0.95 -0.31", "quadrupole_coupling_eQVzz/h_MHz": {"HSE06": 3.37, "DD-PBE0": 3.32, "r²SCAN": 3.34, "PBEsol": 3.09, "PBEsol on the mesh": 3.09}, "η_in_HSE06": 0.28}, {"nucleus": "⁴³Ca", "count": 1, "role": "the defect's own", "place_Å": "0.00 1.17 1.15", "from_the_nearest_atom_with_the_most_spin_Å": 3.14, "neighbours": "4 N at 2.22 to 2.29 Å", "spin_on_each_atom": {"HSE06": 0.0, "DD-PBE0": 0.0, "r²SCAN": 0.0, "PBEsol": 0.001, "PBEsol on the mesh": 0.001}, "isotropic_a_MHz": {"HSE06": 0.1, "DD-PBE0": 0.06, "r²SCAN": -0.12, "PBEsol": -0.26, "PBEsol on the mesh": -0.09}, "axial_b_MHz": {"HSE06": -0.2, "DD-PBE0": -0.21, "r²SCAN": -0.22, "PBEsol": -0.31, "PBEsol on the mesh": -0.34}, "principal_values_in_HSE06_MHz": [0.34, -0.29, 0.27], "axis_of_b_in_HSE06": "0.00 -0.52 0.86", "quadrupole_coupling_eQVzz/h_MHz": {"HSE06": -1.75, "DD-PBE0": -1.74, "r²SCAN": -1.77, "PBEsol": -1.69, "PBEsol on the mesh": -1.71}, "η_in_HSE06": 0.38}, {"nucleus": "¹⁴N", "count": 1, "role": "the one with the most spin in HSE06", "place_Å": "0.00 1.61 -1.96", "neighbours": "3 Ga at 1.96 Å", "spin_on_each_atom": {"HSE06": 0.84, "DD-PBE0": 0.815, "r²SCAN": 0.794, "PBEsol": 0.64, "PBEsol on the mesh": 0.661}, "spin_in_its_sphere_in_HSE06": {"s": 0.022, "p": 0.534}, "isotropic_a_MHz": {"HSE06": 31.8, "DD-PBE0": 28.8, "r²SCAN": 55.6, "PBEsol": 19.9, "PBEsol on the mesh": 20.2}, "core's_part_of_a_in_HSE06_MHz": -38.8, "axial_b_MHz": {"HSE06": 38.0, "DD-PBE0": 37.1, "r²SCAN": 36.6, "PBEsol": 28.9, "PBEsol on the mesh": 29.8}, "principal_values_in_HSE06_MHz": [108, -6.26, -6.15], "axis_of_b_in_HSE06": "0.00 0.95 -0.30", "quadrupole_coupling_eQVzz/h_MHz": {"HSE06": 4.42, "DD-PBE0": 4.25, "r²SCAN": 4.0, "PBEsol": 2.76, "PBEsol on the mesh": 2.96}, "η_in_HSE06": 0.05}, {"nucleus": "⁶⁹Ga", "count": 1, "place_Å": "0.00 1.35 -3.91", "from_the_nearest_atom_with_the_most_spin_Å": 1.96, "neighbours": "4 N at 1.93 to 1.96 Å", "spin_on_each_atom": {"HSE06": -0.003, "DD-PBE0": -0.003, "r²SCAN": -0.005, "PBEsol": 0.0, "PBEsol on the mesh": 0.0}, "spin_in_its_sphere_in_HSE06": {"s": -0.005, "p": -0.011, "d": 0.01}, "isotropic_a_MHz": {"HSE06": -94.2, "DD-PBE0": -90.5, "r²SCAN": -98.0, "PBEsol": -78.0, "PBEsol on the mesh": -78.9}, "axial_b_MHz": {"HSE06": 3.01, "DD-PBE0": 3.0, "r²SCAN": 2.96, "PBEsol": 3.06, "PBEsol on the mesh": 3.12}, "principal_values_in_HSE06_MHz": [-99.3, -95.2, -88.2], "axis_of_b_in_HSE06": "0.00 0.85 0.53", "quadrupole_coupling_eQVzz/h_MHz": {"HSE06": 12.5, "DD-PBE0": 12.1, "r²SCAN": 11.3, "PBEsol": 9.34, "PBEsol on the mesh": 9.56}, "η_in_HSE06": 0.03}, {"nucleus": "⁶⁹Ga", "count": 2, "place_Å": "1.69 2.32 -1.28", "from_the_nearest_atom_with_the_most_spin_Å": 1.96, "neighbours": "4 N at 1.88 to 1.96 Å", "spin_on_each_atom": {"HSE06": -0.005, "DD-PBE0": -0.004, "r²SCAN": -0.006, "PBEsol": -0.001, "PBEsol on the mesh": -0.001}, "spin_in_its_sphere_in_HSE06": {"s": -0.005, "p": -0.011, "d": 0.009}, "isotropic_a_MHz": {"HSE06": -96.7, "DD-PBE0": -93.8, "r²SCAN": -101, "PBEsol": -80.1, "PBEsol on the mesh": -80.3}, "axial_b_MHz": {"HSE06": -0.9, "DD-PBE0": -1.12, "r²SCAN": -1.02, "PBEsol": -1.93, "PBEsol on the mesh": -1.95}, "principal_values_in_HSE06_MHz": [-98.5, -96.4, -95.1], "axis_of_b_in_HSE06": "-0.20 0.27 0.94", "quadrupole_coupling_eQVzz/h_MHz": {"HSE06": 19.4, "DD-PBE0": 19.0, "r²SCAN": 18.0, "PBEsol": 16.6, "PBEsol on the mesh": 16.7}, "η_in_HSE06": 0.64}, {"nucleus": "¹⁴N", "count": 2, "place_Å": "1.61 4.13 -1.95", "from_the_nearest_atom_with_the_most_spin_Å": 2.99, "neighbours": "4 Ga at 1.94 to 1.95 Å", "spin_on_each_atom": {"HSE06": 0.046, "DD-PBE0": 0.05, "r²SCAN": 0.054, "PBEsol": 0.064, "PBEsol on the mesh": 0.063}, "spin_in_its_sphere_in_HSE06": {"s": 0.002, "p": 0.034}, "isotropic_a_MHz": {"HSE06": 4.42, "DD-PBE0": 4.07, "r²SCAN": 5.43, "PBEsol": 3.3, "PBEsol on the mesh": 3.43}, "core's_part_of_a_in_HSE06_MHz": -2.53, "axial_b_MHz": {"HSE06": 2.62, "DD-PBE0": 2.81, "r²SCAN": 3.05, "PBEsol": 3.41, "PBEsol on the mesh": 3.33}, "principal_values_in_HSE06_MHz": [9.66, 1.81, 1.8], "axis_of_b_in_HSE06": "0.39 0.92 -0.09", "quadrupole_coupling_eQVzz/h_MHz": {"HSE06": -0.12, "DD-PBE0": -0.12, "r²SCAN": -0.12, "PBEsol": -0.12, "PBEsol on the mesh": -0.11}, "η_in_HSE06": 0.92}, {"nucleus": "⁶⁹Ga", "count": 1, "place_Å": "0.00 5.01 -1.28", "from_the_nearest_atom_with_the_most_spin_Å": 3.46, "neighbours": "4 N at 1.95 Å", "spin_on_each_atom": {"HSE06": -0.002, "DD-PBE0": -0.002, "r²SCAN": -0.002, "PBEsol": -0.002, "PBEsol on the mesh": -0.001}, "spin_in_its_sphere_in_HSE06": {"s": -0.001, "p": -0.001}, "isotropic_a_MHz": {"HSE06": -8.88, "DD-PBE0": -9.49, "r²SCAN": -11.9, "PBEsol": -14.5, "PBEsol on the mesh": -13.8}, "axial_b_MHz": {"HSE06": 0.48, "DD-PBE0": 0.49, "r²SCAN": 0.55, "PBEsol": 0.61, "PBEsol on the mesh": 0.59}, "principal_values_in_HSE06_MHz": [-9.57, -9.14, -7.93], "axis_of_b_in_HSE06": "0.00 0.97 0.23", "quadrupole_coupling_eQVzz/h_MHz": {"HSE06": 1.3, "DD-PBE0": 1.32, "r²SCAN": 1.34, "PBEsol": 1.55, "PBEsol on the mesh": 1.38}, "η_in_HSE06": 0.23}, {"nucleus": "⁶⁹Ga", "count": 2, "place_Å": "1.58 -3.34 -1.26", "from_the_nearest_atom_with_the_most_spin_Å": 5.25, "neighbours": "4 N at 1.92 to 2.02 Å", "spin_on_each_atom": {"HSE06": 0.0, "DD-PBE0": 0.0, "r²SCAN": 0.0, "PBEsol": 0.0, "PBEsol on the mesh": 0.001}, "isotropic_a_MHz": {"PBEsol": -10.0, "PBEsol on the mesh": -7.1}, "axial_b_MHz": {"HSE06": 0.68, "DD-PBE0": 0.71, "r²SCAN": 0.77, "PBEsol": 0.77, "PBEsol on the mesh": 0.68}, "principal_values_in_HSE06_MHz": [-9.18, -9.13, -7.13], "axis_of_b_in_HSE06": "-0.07 0.96 -0.26", "quadrupole_coupling_eQVzz/h_MHz": {"HSE06": 18.2, "DD-PBE0": 18.1, "r²SCAN": 17.6, "PBEsol": 17.1, "PBEsol on the mesh": 16.9}, "η_in_HSE06": 0.3}], "agreement_between_methods": {"about": "Each is against HSE06. The overlap is 1 − Σ|s − s′|/Σ(|s| + |s′|) over all atoms, and is 1 where their spins are the same. The counts and the mean are over the shells above that have a principal value of 5 MHz or more in HSE06, and the mean is of the changes' sizes, in the principal value whose axis lies nearest to that of HSE06's largest.", "DD-PBE0": {"overlap_of_the_atoms'_spins": 0.98, "shells_with_the_same_sign_of_a": "6 of 6", "same_strongest_shell": true, "mean_change_in_the_largest_principal_value_percent": 4}, "r²SCAN": {"overlap_of_the_atoms'_spins": 0.95, "shells_with_the_same_sign_of_a": "6 of 6", "same_strongest_shell": true, "mean_change_in_the_largest_principal_value_percent": 18}, "PBEsol": {"overlap_of_the_atoms'_spins": 0.81, "shells_with_the_same_sign_of_a": "6 of 6", "same_strongest_shell": false, "mean_change_in_the_largest_principal_value_percent": 24}}, "host_crystal": {"space_group": "P6_3mc", "primitive_cell_Å": ["3.1839 0.0000 0.0000", "-1.5920 2.7574 0.0000", "0.0000 0.0000 5.1846"], "supercell_matrix": [[3, -1, 1], [-2, -3, 2], [1, -2, -2]], "nearest_image_Å": 12.6}, "run_times": ["a rough start in PBEsol or PBEsol+U, an HSE06 relaxation, and the couplings in HSE06 and then in the three other methods, and in PBEsol on a mesh, in VASP (156 atoms): 7,679 s on 32 vCPUs (AMD EPYC)."]}